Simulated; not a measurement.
{"formula": "BaBi2Mo4O16", "space_group": "C2/c", "property": "band gap under pressure", "method": {"name": "r²SCAN, from cells of slightly less and more volume with the shape and atoms relaxed, at 0 K", "program": "dft", "known_error": "In our tests of r²SCAN on nine mostly stiff crystals without moments, the gap's dE/d ln V was on average 1.0 eV from the measured one and its dE/dP 7 meV per GPa, though a soft crystal's error per GPa can be many times that."}, "notes": ["The slopes leave out spin–orbit coupling, which can change them.", "The remaining notes are on the crystal's structure and ground state.", "With spin–orbit coupling a gap in r²SCAN is usually too narrow, so it needn't be nearer the real one than the gap without."], "caution": "The crystal's structure or ground state is in some doubt; see the notes after the results.", "structure": {"cell": {"a": 5.324, "b": 12.87, "c": 19.54, "beta": 91.58}, "sites": [["Ba", "4e", 0, 0.0291, 0.25], ["Bi", "8f", 0.0023, 0.1489, 0.4615], ["Mo", "8f", 0.003, 0.2609, 0.8483], ["Mo", "8f", 0.0185, 0.4415, 0.0915], ["O", "8f", 0.1173, 0.4178, 0.3317], ["O", "8f", 0.1197, 0.1419, 0.8232], ["O", "8f", 0.1501, 0.3279, 0.049], ["O", "8f", 0.1645, 0.246, 0.5715], ["O", "8f", 0.2082, 0.307, 0.713], ["O", "8f", 0.2366, 0.149, 0.1368], ["O", "8f", 0.2351, 0.4856, 0.4641], ["O", "8f", 0.2455, 0.4578, 0.6063]], "relaxed_in": "r²SCAN", "starting_structure": "a calculated one from the Materials Project"}, "values": {"gap_slope_with_pressure_meV_per_GPa": -91.6, "gap_slope_with_log_volume_eV": 3.98, "least_direct_gap_slope_with_log_volume_eV": 4.02, "hydrostatic_bulk_modulus_GPa": 43.4}, "ground_state": {"method": "r²SCAN", "program": "dft", "energy_above_hull_meV_per_atom": 0, "band_gap_eV": 3.26, "band_gap_with_spin_orbit_eV": 3.01, "magnetic_order": "none"}, "notes_on_the_results": {"notes": ["With 2% less and more volume (steps of 0.02 in ln V), and the shape and atoms relaxed, the pressure changes by +0.94 and −0.80 GPa, which is a bulk modulus of 43.4 GPa. Each 1% of volume changes a by 0.27%, b by 0.21% and c by 0.53%, and the angles too.", "The r²SCAN gap changes by −81 meV when squeezed and by +79 meV when stretched, so dE/d ln V is 3.98 eV and dE/dP is −91.6 meV per GPa.", "The least direct gap changes by −81 meV when squeezed and by +80 meV when stretched, so its dE/d ln V is 4.02 eV and its dE/dP is −92.6 meV per GPa.", "The remaining notes are on the crystal's structure and ground state.", "The ground state's band edges weren't searched for again with spin–orbit coupling, so its gap with that may be too wide.", "Without spin–orbit coupling, a wide gap in r²SCAN of an oxide of Bi is typically within about 10% of the measured edge of absorption."]}, "run_times": {"this_property": ["r²SCAN relaxation in a fixed cell, 9 runs (46 atoms, 54 k-points): from 31 s (1 step) to 1.9 min (7 steps) on 16 vCPUs (AMD EPYC), summing to 9.6 min.", "r²SCAN single point with band energies, 3 runs (46 atoms, bands at 36 k-points): from 17 s (20 k-points) to 25 s (24 k-points) on 16 vCPUs (AMD EPYC), summing to 66 s.", "Together these used 2.8 vCPU-hours."]}}